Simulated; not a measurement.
{"formula": "La2Fe2O5S2", "space_group": "C2/m", "property": "relaxed structure and formation energy", "method": {"name": "r²SCAN", "program": "dft", "known_error": "On oxides and halides in our tests, it missed measured formation enthalpies by 0.07 eV per atom and volumes by 1% on average. Its competing phases and elements may have used any of our builds. Put on one zero, their energies agreed within 0.13 meV per atom in nine of ten, but about one magnetic run in fifty ended in another state."}, "notes": ["The hull is built from a list of measured and predicted phases of these elements, in the same method. Most of those were relaxed by a learned potential and then loosely by DFT, which in a few left the potential's cell as it was.", "In our tests the cohesive energies of 22 transition metals missed by 0.4 eV per atom on average, and a compound carries its elements' errors in proportion.", "A label such as O1 counts that element's sites, in the structure's order.", "Our list of phases has no other structure of this formula, so none was compared.", "Its gap is called direct or indirect in the zone of the magnetic cell, which is twice as large as the crystal's primitive cell and folds its bands.", "r²SCAN can choose the wrong magnetic order, or give one to a crystal that really has none."], "caution": "Some of these results are doubtful; see the notes after them.", "values": {"formation_energy_eV_per_atom": -2.225, "energy_above_hull_meV_per_atom": 166, "cohesive_energy_eV_per_atom": 5.62, "band_gap_eV": 2.05, "gap_is_direct": false, "least_direct_gap_eV": 2.06, "density_g_per_cm3": 4.72, "volume_Å3_per_atom": 17.07, "magnetic_order": "antiferromagnetic", "kind_of_order_is_decided_in_this_method": true, "net_moment_μB_per_formula_unit": 0.0, "dimensions_of_bonding": 3, "is_polar": false, "nearest_neighbours_Å": {"Fe–O": 1.75, "S–S": 2.08, "La–O": 2.34}, "neighbours": {"La": "4 O (2 at 2.34 and 2 at 2.36 Å) and 4 S (1 at 3.12, 2 at 3.15 and 1 at 3.16 Å) [1 more S at 3.70 Å]", "Fe": "5 O (1 at 1.75, 2 at 2.06 and 2 at 2.09 Å) [FeO₅ square pyramid]", "O1": "2 Fe at 1.75 Å (180° apart)", "O2": "2 Fe at 2.06 and 2.09 Å (143° apart) and 2 La at 2.34 and 2.36 Å", "S": "1 S at 2.08 Å and 4 La (1 at 3.12, 2 at 3.15 and 1 at 3.16 Å)"}, "shortest_distances_of_other_pairs_Å": {"La–Fe": 3.37, "Fe–Fe": 3.51, "La–La": 3.93}, "lowest_mixture_of_other_formulas": [{"formula": "LaFeO3", "space_group": "Pnma", "share_of_atoms": 0.545, "formation_energy_eV_per_atom": -2.79, "structure_is_from": "the Materials Project"}, {"formula": "FeS2", "space_group": "Pnnm", "share_of_atoms": 0.218, "formation_energy_eV_per_atom": -0.518, "structure_is_from": "the Materials Project"}, {"formula": "La2O2(SO4)", "space_group": "C2/c", "share_of_atoms": 0.123, "formation_energy_eV_per_atom": -2.959, "structure_is_from": "the Materials Project"}, {"formula": "La2O2S", "space_group": "P-3m1", "share_of_atoms": 0.114, "formation_energy_eV_per_atom": -3.46, "structure_is_from": "the Materials Project"}], "energy_above_that_mixture_meV_per_atom": 166}, "structure": {"cell": {"a": 5.545, "b": 5.571, "c": 12.201, "beta": 94.72}, "sites": [["La", "4i", 0.4374, 0, 0.6955], ["Fe", "4i", 0.0287, 0, 0.1442], ["O", "2a", 0, 0, 0], ["O", "8j", 0.2129, 0.2523, 0.8013], ["S", "4i", 0.0797, 0, 0.4257]], "relaxed_in": "r²SCAN", "before_relaxation": {"source": "a calculated one from the Alexandria database", "space_group": "C2/m", "cell": {"a": 5.588, "b": 5.599, "c": 12.529, "beta": 93.43}, "sites": [["La", "4i", 0.4502, 0, 0.6945], ["Fe", "4i", 0.0237, 0, 0.145], ["O", "2a", 0, 0, 0], ["O", "8j", 0.2201, 0.2522, 0.7971], ["S", "4i", 0.0622, 0, 0.423]]}}, "notes_on_the_results": {"notes": ["DFT reaches this structure both by itself and after a learned potential has taken the relaxation's first steps. No distortion of lower symmetry was looked for, except any that an order of spins or orbitals brings, so the crystal may be unstable against one.", "Through its 4 O and 4 S, La shares faces with 4 La, edges with 4 Fe, and corners with 4 La. Through its 5 O, Fe shares edges with 4 La, and corners with 5 Fe (Fe–O–Fe 143 to 180°).", "The formation energy is relative to double hcp La, ferromagnetic bcc Fe, O₂ molecules and orthorhombic S₈.", "The FeS₂ in the mixture lies 11 meV per atom below its usual form, which is in space group Pa-3 (COD 7700358).", "Without a U, the gap in r²SCAN of a compound with moments on an open d shell can be several times too narrow."]}, "run_times": {"relaxation_and_ground_state": ["The learned potential PET-OMat, first guess at the structure, which DFT may not use (11 atoms): 11 s on 4 vCPUs (AMD EPYC).", "r²SCAN single point, 7 runs (11 atoms): from 11 s (50 k-points, spin-polarised) to 23 s (120 k-points, spin-polarised, light settings) on 4 vCPUs (AMD EPYC), summing to 1.9 min.", "r²SCAN single point, 15 runs (spin-polarised): from 8 s (22 atoms, 60 k-points, light settings) to 21 s (44 atoms, 32 k-points, light settings) on 16 vCPUs (AMD EPYC), summing to 3.2 min.", "r²SCAN relaxation, 3 runs (spin-polarised): from 11 s (11 atoms, 50 k-points, 6 steps) to 18 s (22 atoms, 24 k-points, 7 steps) on 16 vCPUs (AMD EPYC), summing to 47 s.", "r²SCAN single point with band energies, 2 runs (22 atoms, 120 k-points, spin-polarised): 20 s (bands at 16 k-points) and 39 s (bands at 71 k-points) on 16 vCPUs (AMD EPYC).", "Together these used 87 vCPU-minutes."]}}